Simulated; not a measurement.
{"formula": "MgO", "space_group": "Fm-3m", "property": "the optical frequencies, with the atoms that move in each", "method": {"name": "lattice dynamics at Γ, starting from the crystal as relaxed in PBE+D3", "program": "our DFT code", "run_in": "PBE+D3", "as_run": ["Our DFT code calculated the vibrations at Γ by perturbation theory in PBE+D3, for the relaxed crystal."], "in_general": "The harmonic frequencies at the zone centre of the primitive cell are calculated in the ground state's own method and magnetic order, for a metal or an insulator. They leave out the longitudinal shift, anharmonicity and the rest of the zone, so they can't show that a crystal is stable. Against 15 or more crystals' measurements, r²SCAN's and HSE06's highest frequency was typically 2 or 3% off, more if soft. Our DFT code gives the force constants, or VASP the forces on displaced atoms, from which our own scripts take them. The scripts impose the crystal's symmetry and the acoustic sum rule, and find the modes."}, "notes": ["Our DFT code calculated the vibrations at Γ by perturbation theory in PBE+D3, for the relaxed crystal."], "structure": {"cell": {"a": 4.208}, "sites": [["Mg", "4a", 0, 0, 0], ["O", "4b", 0.5, 0.5, 0.5]], "relaxed_in": "PBE+D3", "starting_structure": "a measured one from the Crystallography Open Database"}, "values": {"lowest_optical_vibration_at_Γ_in_cm⁻¹": 395, "highest_vibration_at_Γ_without_the_longitudinal_shift_in_cm⁻¹": 395}, "notes_on_the_results": {"notes": ["Optical vibrations at Γ in cm⁻¹: 395 (×3). Its kinetic energy is 60% O and 40% Mg. In a polar crystal these are the transverse frequencies.", "Each element's frequency in cm⁻¹, if one of its atoms moved in every primitive cell, all in step, with the other atoms held, as a root mean square over sites and directions: Mg 249 and O 306. That leaves out the forces between an atom and its own copies, the nearest 3.0 Å away, so an atom that moved alone could be far faster. The root mean square of all the frequencies at Γ, with the three acoustic ones as zero, is 279 cm⁻¹."]}, "run_times": {"this_calculation": ["Our DFT code, PBE+D3 DFPT Γ-point phonons with their ground state (2 atoms, 8×8×8 k-mesh): 3 s on 4 vCPUs (Intel Xeon)."]}}